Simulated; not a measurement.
{"formula": "Li4TaNb3O12", "space_group": "R3", "property": "surface energy and band edges", "of": {"face": "(1 0 -1 0)", "terminations": ["4 O, with Li4TaNb3O4 at 0.14 Å beneath it as cut", "4 O, with Li4TaNb3O4 at 0.22 Å beneath it as cut"]}, "method": {"name": "r²SCAN on a slab, with HSE06 for the band edges that are marked so", "program": "dft", "known_error": "In our tests on ten faces, ionisation energies were on average 0.4 eV off in HSE06 and 0.8 in r²SCAN, and up to 1.1 and 1.7 too low (MgO), and seven faces' affinities 0.3 and 0.4 eV off on average, and up to 0.9 and 1.2; the surface energy is untested."}, "notes": ["The band edges are the crystal's own, and leave out the face's states in the gap, which either side may hold.", "The slab's two sides differ, so its energy and stress are their means, and any pair of numbers is in the order of the terminations.", "The slab is bare and stoichiometric. A learned potential (PET-OMat) chose its cut and starting positions, from which r²SCAN relaxed it, with its middle held. A reconstruction may have been missed.", "The values leave out spin–orbit coupling.", "The remaining notes are on the crystal's structure and ground state.", "In a wide-gap oxide of Ti, V, Nb, Ta, Mo or W, the gap in r²SCAN is typically 0 to 15% below the measured edge of absorption, by our tests."], "caution": "Some of these results are doubtful; see the notes after them.", "structure": {"cell": {"a": 5.137, "c": 27.725}, "sites": [["Li", "3a", 0, 0, 0], ["Li", "3a", 0, 0, 0.248], ["Li", "3a", 0, 0, 0.4984], ["Li", "3a", 0, 0, 0.7486], ["Ta", "3a", 0, 0, 0.3573], ["Nb", "3a", 0, 0, 0.1076], ["Nb", "3a", 0, 0, 0.6077], ["Nb", "3a", 0, 0, 0.8577], ["O", "9b", 0.0099, 0.3783, 0.4732], ["O", "9b", 0.0105, 0.6318, 0.723], ["O", "9b", 0.0101, 0.6316, 0.2232], ["O", "9b", 0.0108, 0.3799, 0.9732]], "relaxed_in": "r²SCAN", "starting_structure": "an ordered model of a disordered alloy, made by putting other elements into a structure from the Materials Project or the Crystallography Open Database and relaxing it with the learned potential PET-OMat", "slab": {"atoms": 220, "thickness_A": 16.3, "surface_cell": {"a": 5.14, "b": 27.73, "gamma": 90.0}}}, "values": {"mean_surface_energy_J_per_m2": 1.24, "ionisation_energy_eV": [8.35, 7.92], "electron_affinity_eV": [4.35, 3.92], "ionisation_energy_hse06_eV": [9.11, 8.67], "electron_affinity_hse06_eV": [4.07, 3.63], "filled_surface_states_above_valence_top_eV": 0.42, "empty_surface_states_below_conduction_bottom_eV": 0.17, "mean_tensile_surface_stress_averaged_over_directions_N_per_m": 0.1, "outer_atoms_move_out_from_slab_middle_A": [{"O": 0.81}, {"O": {"least": 0.72, "greatest": 0.91}}]}, "ground_state": {"method": "r²SCAN", "program": "dft", "energy_above_hull_meV_per_atom": 1, "magnetic_order": "none"}, "notes_on_the_results": {"notes": ["Relaxing forms new Li–O bonds of 1.93 Å in place of severed ones.", "It moves O atoms by up to 1.7 Å, so the values are of a face that has rearranged, and may no longer end as it was cut.", "The cut breaks 11.2 Li–O (2.04 to 2.26 Å), 8.4 Nb–O (1.88 to 2.12 Å) and 2.8 Ta–O (1.89 to 2.11 Å) bonds per nm², for the two new faces together."]}, "run_times": {"this_property": ["The learned potential PET-OMat, first guess at the structure, which DFT may not use (20 atoms): 8 s on 4 vCPUs (AMD EPYC).", "The learned potential PET-OMat, screening and relaxations of candidate slabs, 7 runs: from 10 s (at most 128 atoms) to 15 min (at most 128 atoms, 14 faces) on 16 vCPUs, summing to 38 min.", "r²SCAN single point, 28 runs: from 15 s (40 atoms, 36 k-points) to 9.5 min (200 atoms, 36 k-points, cell with vacuum) on 16 vCPUs (AMD EPYC), summing to 57 min.", "r²SCAN single point, 5 runs (20 atoms): from 17 s (56 k-points) to 29 s (90 k-points) on 4 vCPUs (AMD EPYC), summing to 1.8 min.", "r²SCAN relaxation in a fixed cell, 8 runs (4 k-points, cell with vacuum): from 56 s (100 atoms, 9 steps) to 9.3 min (220 atoms, 21 steps) on 16 vCPUs (AMD EPYC), summing to 24 min.", "r²SCAN single point with band energies, 4 runs (cell with vacuum): from 3.5 min (140 atoms, 9 k-points, bands at 17 k-points) to 5.7 min (220 atoms, 4 k-points, bands at 14 k-points) on 16 vCPUs (AMD EPYC), summing to 17 min.", "r²SCAN single point with band energies (20 atoms, 32 k-points, bands at 1 k-point): 7 s on 4 vCPUs (AMD EPYC).", "HSE06 single point with band energies (20 atoms, 32 k-points, bands at 6 k-points): 30 s on 16 vCPUs (AMD EPYC).", "HSE06 single point, 4 runs (cell with vacuum): from 22 min (100 atoms, 4 k-points) to 77 min (140 atoms, 3 k-points) on 32 vCPUs, summing to 3.2 h.", "Together these used 140 vCPU-hours.", "These runs were for 8 cuts of its faces together."]}}